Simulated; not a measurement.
{"capacitor": "A film of wurtzite AlN (0001), 8 cation planes thick, at the polar bulk's lattice, between Si-ended CoSi₂(111) electrodes", "model": "It's a periodic stack at 0 K, which starts as one domain with abrupt, coherent interfaces, though the search may move their outermost anions. One slab of the electrode joins the film's top to the next image's bottom, which shorts the capacitor. The cell's area is 33.3 Å², each plane has 4 of the film's cations, and the electrodes are strained onto it. Unless a change is named, the film starts stoichiometric, in whole bilayers. Polarisation is counted from the flat, layered form's, so it points to the metal-polar face.", "method": "Plane-wave PAW DFT in VASP 6.6.1 at 520 eV, with 5 irreducible k-points, Gaussian smearing of 0.15 eV and no spin. For each face the learned potential PET-MAD proposed structures, from a basin-hopping search of the registry and the outermost atoms' places, at one orientation of the electrode. Where it found several low ones, they were ranked by three DFT steps each, in a film of 6 cation planes whose middle was held as in the bulk. The whole stack's atoms and its third cell vector were then relaxed in r²SCAN+rVV10, with PET-MAD proposing the steps. Every other method is a single point on that structure. A barrier is the distance from the Fermi level to the film's band edge, extrapolated to its outermost cations along the straight line of the electrostatic potential at its middle's atoms, whose slope is the field. In a polar (001) fluorite that line is fitted with a tail from each face, which falls to 31% a plane, so its field is the one that the middle would have without the faces' distortions. r²SCAN+rVV10's edges are those of a crystal that repeats the film's middle, on a Γ-centred mesh and without spin–orbit coupling. Each other method's edges are those, moved by its difference from r²SCAN+rVV10 in the bulk. r²SCAN+rVV10, PBEsol, LDA and RPBE, whose gaps are too small, are each self-consistent in the whole stack. The values with HSE06's edges keep r²SCAN+rVV10's potential and Fermi level in the stack. The polarisation is the Berry phase of the crystal that repeats the middle, and the displacement field adds the electrons' response to the film's field, by PBEsol's optical permittivity. A layer's offset is null where it lacks a fifth or more of the bulk's anions. A contact is a pair within 1.2 times the sum of its covalent radii, and isn't a bond where anions lie between two metals.", "known_errors": "These ideal interfaces miss our marks against measured ones, which are rough, oxidised and full of defects. Our 52 barriers with HSE06's edges are a mean of 0.6 eV (28%) off, counting three that we couldn't calculate as wholly wrong, and their changes between electrodes 0.47 eV (94%), with 71% of signs right. In GaN the Fermi level always came out too near the valence band, by up to 1.2 eV. In our own tests, HSE06 in the whole stack differed from its edges alone by a mean of 0.15 eV, and by up to 0.7 (25%). An electrode twice as thick moved two stacks' barriers by up to 0.07 eV (3%), and Quantum ESPRESSO matched VASP's PBEsol barriers to a mean of 0.01 eV (under 1%). The barriers' changes on switching also miss our mark. Eight are a mean of 0.7 eV (130%) from measured ones, which is worse than guessing no change. SrRuO₃'s screening length on BaTiO₃ is 2.1 and 3.4 times two measured ones. An electrode twice as thick moved two stacks' changes by 0.05 eV (14 and 10%). Faces of nearly the same energy can have very different barriers, and the search can miss a lower one. Between HfO₂, Hf₀.₅Zr₀.₅O₂ and ZrO₂ on one electrode, beyond the usual shift between those films, 30% of the barriers differed by over 0.25 eV (14% of their mean), and the worst by 2.5 eV, which can reverse the change on switching. So such a difference may come from the face that was found, and not from the film or electrode.", "numerical_checks": "The relaxation took 4 DFT points, and left a largest force of 0.026 eV/Å. A single point with spin ended with no moment over 0.05 µB. A finer k-mesh moves PBEsol's barriers by up to 0.046 eV (1.1% of its gap), and the voltage across the film from 0.436 to 0.391 V (by 10%).", "the_film's_bulk": {"lattice": "stress-free", "atoms_in_its_cell": 4, "that_cell's_r²SCAN+rVV10_edges_A": [3.101, 3.101, 4.968], "angles_deg": [90.0, 90.0, 120.0], "gaps_eV": {"r²SCAN+rVV10": 4.93, "PBEsol": 4.22, "LDA": 4.32, "RPBE": 4.34, "TASK": 6.01, "HSE06": 5.67}, "the_polar_phase's_r²SCAN+rVV10_polarisation_across_the_film_uC_per_cm2": 135.2, "its_PBEsol_optical_permittivity": 4.7}, "the_electrodes": {"crystal": "fluorite-type CoSi₂", "face": "Si-ended CoSi₂(111)", "r²SCAN+rVV10_bulk_a_b_c_A": [5.307, 5.307, 5.307], "principal_strains_to_fit_the_film_percent": [-4.6, -4.6], "atomic_planes": 9, "atoms_in_its_first_plane": {"Si": 3}}, "on_switching": {"about": "The downward state is the upward one inverted. Each polarity has its own lowest interfaces, so these include any change in their bonding or registry, which a real electrode may not follow. The effective screening length is ε₀ times the barrier's change over the displacement field's, and is negative where that bonding outweighs the imperfect screening.", "either_electrode": {"electron_barrier_with_the_polarisation_pointing_away_less_towards_it_eV": {"r²SCAN+rVV10": -0.47, "PBEsol": -0.44, "LDA": -0.43, "RPBE": -0.45, "the_methods_agree_in_sign": "yes", "PBEsol_on_a_finer_k-mesh": -0.39}, "r²SCAN+rVV10_effective_screening_length_A": -0.015}}, "polarised_upwards": {"outcome": "It stays polar, with 101% of the bulk's polarisation across its middle.", "between_the_outermost_cation_planes_A": 17.44, "barriers_at_the_bottom_and_top_eV": {"HSE06's edges on r²SCAN+rVV10's line-up": {"for_electrons": [2.06, 2.53], "for_holes": [3.63, 3.15]}, "r²SCAN+rVV10": {"for_electrons": [1.96, 2.44], "for_holes": [2.98, 2.5]}, "PBEsol": {"for_electrons": [1.53, 1.96], "for_holes": [2.71, 2.27]}, "LDA": {"for_electrons": [1.61, 2.04], "for_holes": [2.72, 2.3]}, "RPBE": {"for_electrons": [1.62, 2.07], "for_holes": [2.73, 2.28]}, "PBEsol_on_a_finer_k-mesh": {"for_electrons": [1.57, 1.96], "for_holes": [2.66, 2.27]}}, "upward_field_in_the_film_MV_per_cm": {"r²SCAN+rVV10": 2.7, "PBEsol": 2.5, "LDA": 2.4, "RPBE": 2.6}, "r²SCAN+rVV10_in_the_middle": {"upward_polarisation_of_its_structure_at_no_field_uC_per_cm2": 136.4, "upward_displacement_field_uC_per_cm2": 137.6, "strain_across_the_film_percent": 0.1}, "r²SCAN+rVV10_cation_planes_from_the_bottom": {"height_A": [0.0, 2.49, 4.98, 7.47, 9.95, 12.44, 14.92, 17.44], "cations'_offset_above_their_layer's_anions_A": [0.57, 0.6, 0.6, 0.59, 0.6, 0.59, 0.59, 0.63], "that_offset_in_the_bulk_A": [0.59, 0.59, 0.59, 0.59, 0.59, 0.59, 0.59, 0.59], "states_at_the_Fermi_level_per_eV_and_cation": [0.0018, 0.00016, 1.6e-05, 4.3e-06, 5.9e-05, 0.00046, 0.003, 0.046], "cations'_mean_Bader_charge_e": [2.4, 2.4, 2.4, 2.4, 2.4, 2.4, 2.4, 2.29]}, "r²SCAN+rVV10_interfaces": {"bottom": {"outermost_cations_to_the_electrode's_first_plane_A": 2.36, "that_plane's_buckling_A": 0.11, "outermost_non-metals'_heights_beyond_those_cations_A": {"N": [0.52, 0.57, 0.6, 0.61]}, "contacts_from_the_film_to_the_electrode": [{"pair": "N–Si", "per_nm2": 9.0, "shortest_and_mean_A": [1.76, 1.79]}], "Bader_charge_of_the_electrode's_nearer_half_e_per_nm2": 6.07, "outermost_non-metals'_mean_Bader_charges_e": {"N": -2.36}, "search": "PET-MAD relaxed 192 structures, and DFT tried 2. In J/m² over the chosen one they had 0.00, 0.11 in r²SCAN+rVV10, roughly, and 0.00, 0.11 on PET-MAD."}, "top": {"outermost_cations_to_the_electrode's_first_plane_A": 2.22, "that_plane's_buckling_A": 0.08, "outermost_non-metals'_heights_beyond_those_cations_A": {"N": [-0.65, -0.64, -0.64, -0.57]}, "contacts_from_the_film_to_the_electrode": [{"pair": "Al–Si", "per_nm2": 12.0, "shortest_and_mean_A": [2.41, 2.68]}, {"pair": "Al–Co", "per_nm2": 6.0, "shortest_and_mean_A": [2.9, 2.92]}], "Bader_charge_of_the_electrode's_nearer_half_e_per_nm2": -5.31, "outermost_non-metals'_mean_Bader_charges_e": {"N": -2.39}, "search": "Of 192 structures relaxed on PET-MAD, no other was distinct and low enough to try in DFT."}}, "r²SCAN+rVV10_structure": {"formula": "Al32N32Si18Co9", "cell_A": [[6.201, 0.0, 0.0], [-3.101, 5.371, 0.0], [1.813, 0.878, 30.314]], "only_these_atoms_are_printed": "those from 0.7 Å inside the outermost cations' planes to 3.7 Å outside", "atoms_x_y_z_A": "Co 2.95 1.83 -3.55; Co 2.95 5.31 -3.53; Co -0.79 3.56 -3.31; Si 1.63 0.57 -2.40; Si 4.73 1.20 -2.39; Si 3.10 3.57 -2.29; N 1.53 0.83 -0.61; N 4.63 0.95 -0.60; N -0.01 3.58 -0.57; N 3.07 3.57 -0.52; Al 1.48 2.66 -0.03; Al 0.01 5.33 -0.01; Al 6.16 0.01 0.01; Al -1.52 2.73 0.04; N 6.14 0.04 16.80; N -0.04 5.31 16.80; N 1.59 2.69 16.80; N 4.63 2.68 16.87; Al 1.53 0.89 17.30; Al 0.05 3.53 17.48; Al 4.56 0.86 17.50; Al 3.09 3.66 17.50; Si 1.49 4.45 19.63; Si 4.62 2.68 19.65; Si 1.52 0.87 19.71; Co 3.55 4.41 20.26; Co 3.64 0.90 20.29; Co 0.45 2.68 20.32"}}, "notes_on_the_results": {"doubts": ["In this stack, the bottom electrode's plane 1, counted from the film, rearranged, with atoms 0.8 Å (rms) from its crystal's sites."]}, "run_times": ["r²SCAN+rVV10 relaxation of the film's bulk crystal in VASP (4 atoms): 126 s on 32 vCPUs (AMD EPYC).", "r²SCAN+rVV10, PBEsol, LDA, RPBE, TASK band edges of the film's bulk crystal in VASP (4 atoms): 22 s on 32 vCPUs (AMD EPYC).", "HSE06 band edges of the film's bulk crystal in VASP (4 atoms): 49 s on 32 vCPUs (AMD EPYC).", "r²SCAN+rVV10 Berry phases and PBEsol optical permittivity of the film's bulk crystal in VASP (4 atoms): 206 s on 32 vCPUs (Intel Xeon).", "r²SCAN+rVV10 relaxation of an electrode's bulk crystal in VASP (12 atoms): 708 s on 16 vCPUs (AMD EPYC).", "search for an interface's structure with the learned potential PET-MAD, 2 runs (59 atoms): 398 to 470 s each on 32 vCPUs (AMD EPYC).", "first relaxation of a capacitor with the learned potential PET-MAD, 3 runs (75 to 91 atoms): 14 to 17 s each on 8 vCPUs (AMD EPYC, Intel Xeon).", "r²SCAN+rVV10 relaxation of a capacitor in VASP, with steps from PET-MAD, 3 runs (75 to 91 atoms): 689 to 1,243 s each on 32 vCPUs (AMD EPYC).", "r²SCAN+rVV10 single point of a capacitor in VASP, with Bader charges by critic2 (91 atoms): 483 s on 32 vCPUs (Intel Xeon).", "PBEsol, LDA, RPBE single points of a capacitor in VASP (91 atoms): 441 s on 32 vCPUs (AMD EPYC).", "PBEsol single point of a capacitor in VASP (91 atoms): 274 s on 32 vCPUs (AMD EPYC).", "r²SCAN+rVV10 single point of a capacitor with spin in VASP (91 atoms): 881 s on 32 vCPUs (AMD EPYC).", "single points of a capacitor in VASP, with no result: 466 s on 32 vCPUs (AMD EPYC).", "r²SCAN+rVV10 band edges and Berry phase of a crystal that repeats the film's middle in VASP (4 atoms): 47 s on 32 vCPUs (AMD EPYC)."]}